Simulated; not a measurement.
{"formula": "HoB2", "space_group": "P6/mmm", "property": "plasma frequency and Fermi velocity", "method": {"name": "r²SCAN", "program": "Our DFT code and BoltzTraP2 26.3.1", "known_error": "In our tests on 28 metals, its plasma frequencies missed the measured ones by 13% in the median and were mostly too high, most of all in the magnets Fe and FeSn, at 1.7 and 2.6 times the measured."}, "notes": ["BoltzTraP2 interpolated the bands from 396 irreducible k-points. The sums over the Fermi surface are at 300 K, without spin–orbit coupling. The plasma frequency is Drude's, unscreened. All electrons are taken to have one mean free path λ, which isn't calculated. Correlations that make electrons heavier are left out.", "The remaining notes are on the crystal's structure and ground state.", "Ho is calculated as trivalent, with its 4f electrons held in the core, so their moment and levels are left out. Its PAW file is pslibrary's, regenerated with an added f projector that was set by agreement with VASP."], "values": {"plasma_frequency_eV": 5.42, "rms_fermi_velocity_1e5_m_per_s": 6.88, "resistivity_times_mean_free_path_1e-16_ohm_m2": 11.7, "lowest_plasma_frequency_eV": 5.05, "highest_plasma_frequency_eV": 5.6, "resistivity_times_mean_free_path_along_best_axis_1e-16_ohm_m2": 10.7, "resistivity_times_mean_free_path_along_worst_axis_1e-16_ohm_m2": 14.3}, "structure": {"cell": {"a": 3.278, "c": 3.828}, "sites": [["Ho", "1a", 0, 0, 0], ["B", "2d", "1/3", "2/3", 0.5]], "relaxed_in": "r²SCAN", "starting_structure": "a measured one from the Crystallography Open Database"}, "ground_state": {"method": "r²SCAN", "program": "our DFT code", "energy_above_hull_meV_per_atom": 0, "magnetic_order_without_4f_moments": "none"}, "notes_on_the_results": {"notes": ["The plasma frequency is 5.60 eV in the ab plane and 5.05 along c, with a root mean square of 5.42.", "The resistivity times λ is 10.7 × 10⁻¹⁶ Ω m² in the ab plane and 14.3 along c, with a harmonic mean of 11.7."]}, "run_times": {"this_property": ["Our DFT code, r²SCAN single point with band energies, 3 runs (3 atoms, 1,440 k-points): from 3 s (bands at 168 k-points) to 7 s (bands at 396 k-points) on 4 vCPUs (AMD EPYC), summing to 14 s.", "BoltzTraP2, band interpolation and Boltzmann transport, 2 runs (3 atoms, 3 bands): 10 s (168 irreducible k-points) and 10 s (396 irreducible k-points) on 4 vCPUs (Intel Xeon).", "Together these used 2.3 vCPU-minutes."]}}